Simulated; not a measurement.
{"formula": "Ag2CuSbSe4", "space_group": "I-42m", "property": "Seebeck coefficient against doping and temperature", "of": {"carriers": "holes"}, "method": {"name": "Boltzmann equation at a constant relaxation time, on HSE06's bands with spin–orbit coupling, as our own script fitted them to its levels and r²SCAN's", "program": "The DFT code and BoltzTraP2 26.3.1", "known_error": "In our tests on five undoped semimetals at 300 K, it had the wrong sign in two, and missed the measured coefficients by 8 to 79 μV/K, while it gave another, Fe₂VAl, a false gap of about 1 eV. In later tests with the DFT code on ScAs and WSi₂, whose bands overlap by over 1 eV, it had the right signs, and missed their small coefficients by up to 7 μV/K. Our only test on a doped crystal whose bands overlap by over 0.1 eV in r²SCAN was Cu₃SbSe₄, which is really a semiconductor, and there it missed measured coefficients by up to 370 μV/K."}, "notes": ["BoltzTraP2 interpolated the bands from 286 k-points that symmetry leaves distinct, and misses further points near the edges by about 1 meV.", "The undoped values hang on the gap, and the coefficient above all on the assumption that electrons and holes have the same relaxation time.", "Each mass is that of one parabolic band with as many holes and the same conductivity or Seebeck coefficient. Those are of the holes alone, and count the undoped crystal's own among them.", "The values without an axis are for grains of all orientations side by side.", "While one sign of carrier conducts, the coefficient depends on how the relaxation time changes with energy, and not on its length. The second set of values has scattering in proportion to the density of states, which in doped crystals missed measurements by more, nearly always falling short, and sometimes had the wrong sign.", "Doping only moves the Fermi level in the static crystal's bands, which is crude at 10²¹ per cm³. Phonon drag and polarons are left out, and whether the crystal can be so doped or so heated isn't calculated.", "The remaining notes are on the crystal's structure and ground state.", "r²SCAN+rVV10 puts Cu's and Ag's filled d levels too high, so such a compound's gap is typically 0.6 to 1.1 eV too narrow, and can close."], "caution": "Some of these results are doubtful; see the notes after them.", "values": {"seebeck_coefficient_microvolt_per_K": null}, "structure": {"cell": {"a": 5.709, "c": 12.429}, "sites": [["Ag", "4d", 0, 0.5, 0.25], ["Cu", "2a", 0, 0, 0], ["Sb", "2b", 0, 0, 0.5], ["Se", "8i", 0.2373, 0.2373, 0.1165]], "relaxed_in": "r²SCAN+rVV10", "starting_structure": "a calculated one from the Alexandria database"}, "ground_state": {"method": "r²SCAN+rVV10", "program": "dft", "energy_above_hull_meV_per_atom": 58, "magnetic_order": "none"}, "notes_on_the_results": {"notes": ["The fit to HSE06's levels misses by more than our check allows. So the figures are only a guide, and aren't counted as this crystal's values.", "The bands are r²SCAN's, corrected by a fit to HSE06's own levels at 59 k-points. Near the edges the fit misses a point that is left out of it by about 35 meV, on average.", "The bands have a gap of 0.08 eV, against an overlap of 0.24 eV in r²SCAN with spin–orbit coupling. A narrow gap or an overlap can change much with the method, and these results with it. HSE06 was made self-consistent on a thin k-mesh, which can widen a narrow gap by about 0.05 eV.", "Within 0.3 eV of their top, the valence bands have maxima at a point near k = (0, 0, 0.17) (2 valleys) and at a point near k = (0, 0, 0.11) (2 valleys, 0.22 eV lower). Here k is in the reciprocal axes of the conventional cell. Near the valence band's top the fit misses one of HSE06's own levels by 134 meV, so a valley there may be only the fit's, and the holes' masses and coefficients may be well off. Valleys with a barrier of under 15 meV between them count as one.", "If the real crystal has a gap, even HSE06 may leave it too narrow or closed, since the structure was relaxed without one, which can move the bonds that set it.", "The undoped crystal's own electrons and holes change the coefficient by 10 μV/K or more up to 10¹⁹ per cm³ at 300 K, up to 10²⁰ at 600 K and up to 10²⁰ at 900 K, and the second set's often at heavier doping and lower temperature too. Those values, of which some even have their sign reversed, hang on the gap, and on giving electrons and holes the same relaxation time.", "The highest power factor is sought among the dopings of 10¹⁷ to 10²¹ per cm³ that give the coefficient the carriers' own sign, and leave the Fermi level within 0.5 eV of the gap. At 600 K it is still rising at one of those limits. At 600 K its coefficient is under 100 μV/K in size, so the carriers' own conduction of heat would leave a poor thermoelectric."]}, "run_times": {"this_property": ["r²SCAN single point, 2 runs (8 atoms): 12 s (75 k-points) and 35 s (432 k-points) on 4 vCPUs (AMD EPYC).", "r²SCAN single point with band energies, 2 runs (8 atoms, 245 k-points): 16 s (bands at 7 k-points) and 31 s (bands at 105 k-points) on 4 vCPUs (AMD EPYC).", "r²SCAN single point with band energies (8 atoms, 245 k-points, bands at 336 k-points): 26 s on 16 vCPUs (AMD EPYC).", "r²SCAN+SOC single point with band energies, 11 runs (8 atoms, 256 k-points): from 19 s (bands at 4 k-points) to 54 s (bands at 58 k-points) on 16 vCPUs (AMD EPYC), summing to 7.2 min.", "Gaussian-process model of a hybrid's correction to the bands, 5 runs: 2 to 5 s each on 4 vCPUs, summing to 17 s.", "HSE06+SOC single point with band energies, 4 runs (8 atoms, 16 k-points, light settings): from 2.7 min (bands at 12 k-points) to 4.0 min (bands at 18 k-points) on 16 vCPUs (AMD EPYC), summing to 13 min.", "BoltzTraP2, band interpolation and Boltzmann transport (8 atoms, 8 bands, 286 irreducible k-points): 10 s on 4 vCPUs (Intel Xeon).", "BoltzTraP2, band interpolation and search for valleys (8 atoms, 8 bands, 286 irreducible k-points): 9 s on 4 vCPUs (Intel Xeon).", "Together these used 5.6 vCPU-hours."]}}